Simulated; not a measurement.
{"formula": "Mg2Si5N8", "space_group": "Cc", "property": "spin–orbit splittings at the band edges", "method": {"name": "r²SCAN with spin–orbit coupling", "program": "dft", "known_error": "In our tests on 11 semiconductors with no atom heavier than tellurium, r²SCAN's split-off energies were typically 5% under the measured ones (in Carrier and Wei, arXiv:cond-mat/0403409), while its gaps are usually too narrow, and its spin splittings have had only one test against measurement (Sakano et al., arXiv:1205.3005)."}, "notes": ["The bands, and so the gap, were made self-consistent with spin–orbit coupling, with no atom moved.", "Coordinates of k are in the reciprocal axes of the conventional cell.", "The remaining notes are on the crystal's structure and ground state.", "The gap in r²SCAN is typically 20 to 30% too narrow, by our tests."], "structure": {"cell": {"a": 14.105, "b": 5.356, "c": 9.543, "beta": 110.98}, "sites": [["Mg", "4a", 0, 0.2367, 0], ["Mg", "4a", 0.0514, 0.2596, 0.629], ["Si", "4a", 0.0289, 0.225, 0.3183], ["Si", "4a", 0.2193, 0.0046, 0.0172], ["Si", "4a", 0.2253, 0.312, 0.2711], ["Si", "4a", 0.332, 0.1855, 0.8231], ["Si", "4a", 0.3348, 0.4938, 0.5813], ["N", "4a", 0.0937, 0.0456, 0.4749], ["N", "4a", 0.1007, 0.3964, 0.2336], ["N", "4a", 0.2462, 0.0152, 0.355], ["N", "4a", 0.2585, 0.2783, 0.1142], ["N", "4a", 0.2899, 0.2256, 0.632], ["N", "4a", 0.3166, 0.4858, 0.8912], ["N", "4a", 0.4562, 0.0886, 0.8958], ["N", "4a", 0.4629, 0.482, 0.6742]], "relaxed_in": "r²SCAN", "starting_structure": "a calculated one from the Open Quantum Materials Database"}, "values": {"r²SCAN_gap_without_the_coupling_eV": 3.85, "r²SCAN_gap_with_the_coupling_eV": 3.85, "valence_top_at": "near k = (0.19, 0, 0.27)", "conduction_bottom_at": "Γ", "valence_spin_splitting_meV": 0, "conduction_spin_splitting_meV": 0, "conduction_spin_splitting_coefficient_α_eV_Å": "under 0.05"}, "ground_state": {"method": "r²SCAN", "program": "dft", "energy_above_hull_meV_per_atom": 56, "magnetic_order": "none"}, "notes_on_the_results": {"notes": ["Without the coupling, neither edge is a threefold level that lies clear of the other bands, so no split-off energy is given.", "Spins at the valence edge: the band's two branches lie within 1 meV of each other. The edge lies 0.154 Å⁻¹ from the zone-boundary point k = (0, 0, 0.5), where time reversal makes them meet, and 21 meV higher than the band there. That is more than the splitting, so the edge has been moved by something else, and no linear coefficient describes it.", "Spins at the conduction edge: the band's two branches lie within 1 meV of each other. Near Γ they have no splitting that is linear in k, or one with a coefficient under 0.05 eV Å."]}, "run_times": {"this_property": ["r²SCAN+SOC single point with band energies (30 atoms, 30 k-points, with a search for the band edges over many further k-points): 7.2 min on 16 vCPUs (AMD EPYC)."]}}